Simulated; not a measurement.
{"material": "amorphous SiO₂/largely crystalline HfO₂ with an oxide layer of Tb, at 10.9×10¹⁴ cations/cm²", "family": "thinner and thicker dipole layers between amorphous silica and largely crystalline hafnia", "design": {"dopant": "Tb", "codopant": null, "share": 50, "cations": 12}, "added_cations_1e14_per_cm2": {"Tb": 10.88}, "method": "Learned potentials made this structure. NEP89 quenched the two films, and PET-MAD relaxed them, and then, with every mass set to 25 u, melted the middle of the stack at 5000 K, held it at 3200 K for 4.5 ps, cooled it to 1400 K in 9 ps and then to 100 K, and relaxed it. r²SCAN in our DFT code at 500 eV (PAW, Γ point, dipole correction) then relaxed it for up to 12 steps, towards 0.12 eV/Å. Atoms tagged 0 stayed where the potentials put them, and those tagged 2 moved as one body. The undoped stacks' and crystalline oxides' values were calculated beforehand in our DFT code, with the same PAW files. A threshold shift is the vacuum step of a blank, which is the same stack with a layer of HfO₂, less this stack's. The learned potential is poor for open 4f shells, so it melted Y in place of Tb, and only the DFT relaxation tells the two apart. There Tb is trivalent, with its 4f electrons held in the core, so their levels are left out of the gap. The blank's layer has as many cations as this one. What HSE06 adds to the blank is taken from a blank with eight. No cell was tested for whether bonds still join the silica to the hafnia.", "check_against_measurements": "At this dose the method failed its check. With La, Al and Y, mean shifts from the blank were 0.37 V off, where predicting no shift gives 0.29, though the three came out in the measured order. From the stack with no layer, which wasn't the check's zero, they were 0.20 V off. The measured values were interpolated or scaled from other doses, and the other elements and quantities are unchecked at this one. No measured shift was compared for Tb.", "limits": "There is no silicon channel, gate metal or fixed charge, and the layer was put at the interface by hand. The potentials have no explicit long-range electrostatics. PET-MAD's energies favour large dipoles more than r²SCAN's do, so it probably exaggerates differences between layers. The slab's free faces can set its gap. The melt's height is fixed by an assumed volume for each oxide, which the added thickness mostly repeats.", "note": "This is one small glass. Its step scatters from glass to glass by 0.6 to 1.2 V, depending on the layer, so only the mean of many is a prediction. A state's shares are as our DFT code divides it among the atoms, and another division would give other shares.", "caution": "Some of these results are doubtful; see the notes after them.", "zero_of_the_shifts": "The blank only adds HfO₂ to HfO₂, which should shift nothing, yet its vacuum step lies 0.41 ± 0.05 V from that of the stack with no layer, for an unknown cause. So the zero of these shifts is unsure by about that much, and those from the blank were mostly more negative than the measured ones.", "threshold_shift_of_all_cells_V": {"mean": -0.633, "standard_error": 0.089, "cells": 128, "mean_from_the_stack_with_no_layer": -0.223}, "r2SCAN": {"vacuum_step_hafnia_less_silica_eV": -0.66, "slab_gap_eV": 3.248, "highest_filled_state_shares": {"O": 0.96, "Si": 0.01, "Hf": 0.0, "Tb": 0.04}, "lowest_empty_state_shares": {"O": 0.57, "Si": 0.4, "Hf": 0.0, "Tb": 0.03}, "threshold_shift_V": -1.231, "largest_force_left_eV_per_angstrom": 0.827, "dopants": {"Tb": {"effective_coordination_number": 5.31, "oxygen_bond_angstrom": 2.286, "share_of_its_oxygens_on_Si": 0.56, "share_of_its_oxygens_on_Hf": 0.36}}, "Si_O_Si_bridges": 37, "oxygens_on_one_Si": 21, "O_O_bonds": 0}, "structure_from_the_learned_potentials": {"cell_angstrom": [10.5, 10.5, 31.0], "elements": "O Si O O O O O O Si Si O O O Si O O O Si O O Si O O O Si Si O Si Si Si Si O O O O O O Si Si O Si O Si O O O O O Si Si O O O Si O O O Si O O Si O Si O O Si Si O O O O O Hf O O O Hf O O O O O O O O O Hf O Hf O O O O O O O Hf O O O O O Hf O Hf O O O Hf O Hf Hf Hf O O O Hf O Hf Hf O O O Hf Hf O Hf O Hf O O Hf O O O Hf O Hf Hf Hf O Hf O O O Tb O O Tb Tb O O O O Tb O O O Tb O Tb O Tb Tb O O Tb O O Tb Tb Tb O O", "tags": "110000110001111101010001101100011000100010010101110001001001010101101000212111222211222212122122111221111212222212121111211221222122111112122111111111111111111111111111111111", "positions_angstrom": [[9.82, 4.003, 12.397], [0.506, 1.458, 9.292], [7.84, 9.416, 5.922], [8.157, 5.403, 7.711], [1.144, 0.239, 6.168], [3.814, 4.537, 5.909], [7.045, 8.754, 10.45], [6.887, 0.89, 9.904], [5.002, 1.686, 6.444], [2.759, 5.348, 6.872], [5.724, 2.92, 5.698], [1.793, 5.386, 14.406], [4.695, 10.036, 10.372], [4.588, 9.891, 12.022], [3.386, 0.366, 12.576], [6.046, 10.355, 12.612], [7.448, 3.324, 9.219], [9.225, 5.364, 11.726], [1.737, 1.59, 8.291], [5.362, 1.031, 17.391], [8.158, 5.497, 6.083], [0.932, 2.723, 5.97], [3.029, 6.828, 6.29], [9.171, 5.011, 10.105], [10.325, 8.16, 12.045], [9.995, 9.21, 8.974], [9.993, 8.749, 10.518], [10.055, 2.846, 13.554], [6.322, 9.556, 6.488], [4.019, 7.942, 6.906], [8.679, 4.283, 8.761], [5.214, 5.474, 10.296], [5.074, 2.826, 10.34], [1.177, 5.092, 6.77], [6.14, 9.698, 8.106], [0.122, 8.522, 5.926], [10.056, 3.771, 14.92], [4.744, 5.787, 8.768], [5.435, 4.437, 6.153], [9.903, 0.354, 9.024], [4.996, 4.152, 11.331], [5.652, 0.36, 5.827], [0.051, 3.935, 6.548], [6.693, 0.18, 15.372], [9.838, 3.474, 7.943], [3.475, 4.216, 11.872], [8.956, 8.503, 7.962], [4.59, 8.292, 12.392], [3.788, 1.549, 16.874], [6.229, 2.251, 9.341], [4.578, 7.365, 8.342], [5.369, 8.294, 6.074], [9.338, 4.465, 5.594], [0.532, 5.057, 15.315], [8.583, 6.984, 5.683], [2.973, 9.179, 6.815], [0.752, 2.1, 10.658], [1.333, 9.26, 6.772], [5.412, 1.902, 7.989], [8.904, 1.749, 13.478], [9.041, 8.372, 6.34], [1.021, 2.078, 13.505], [1.845, 1.586, 6.671], [9.124, 8.559, 13.115], [5.596, 4.886, 7.715], [6.124, 10.103, 16.771], [6.206, 9.894, 9.717], [3.397, 1.702, 6.261], [1.243, 8.623, 12.646], [3.217, 5.222, 8.454], [0.969, 8.95, 8.329], [6.674, 5.241, 5.454], [6.496, 7.854, 25.12], [1.383, 6.215, 21.382], [10.452, 6.116, 25.493], [4.087, 0.699, 19.938], [6.291, 3.044, 16.906], [9.312, 2.63, 21.826], [2.394, 9.612, 25.54], [5.199, 9.603, 25.489], [2.713, 4.356, 23.716], [10.493, 4.367, 23.53], [4.057, 9.567, 21.943], [6.599, 6.184, 21.729], [2.395, 6.106, 25.534], [7.968, 0.857, 23.729], [6.494, 0.855, 25.116], [7.64, 9.608, 25.546], [0.362, 4.418, 21.368], [10.499, 0.859, 23.533], [8.087, 6.025, 18.108], [10.444, 2.619, 25.484], [2.718, 0.857, 23.725], [4.356, 2.679, 15.808], [5.249, 7.849, 23.531], [7.971, 7.862, 23.735], [2.737, 9.625, 20.355], [4.175, 4.509, 19.807], [6.981, 4.148, 20.34], [5.242, 4.353, 23.523], [2.388, 2.611, 25.535], [2.884, 8.349, 14.884], [5.371, 0.703, 21.424], [9.365, 9.655, 21.841], [2.851, 2.6, 20.047], [0.001, 7.873, 23.54], [1.132, 4.566, 16.752], [7.965, 4.363, 23.723], [3.833, 6.106, 24.007], [7.636, 2.608, 25.535], [9.083, 6.112, 24.019], [1.245, 4.36, 25.113], [2.841, 6.176, 19.847], [5.248, 0.85, 23.528], [1.7, 4.34, 19.748], [5.198, 6.099, 25.485], [5.439, 7.835, 21.357], [9.446, 0.922, 19.778], [0.169, 7.904, 21.352], [8.044, 6.106, 20.219], [5.194, 2.607, 25.482], [1.644, 0.831, 19.879], [1.556, 8.106, 19.579], [1.251, 7.862, 25.123], [1.245, 0.86, 25.118], [4.03, 6.147, 21.794], [3.834, 9.607, 24.012], [7.64, 6.104, 25.544], [9.078, 2.612, 24.01], [9.273, 7.773, 19.94], [10.45, 9.62, 25.504], [3.829, 2.607, 24.005], [4.325, 2.634, 21.746], [5.654, 4.888, 16.947], [6.825, 1.314, 20.236], [8.292, 2.597, 20.007], [9.532, 4.413, 19.783], [6.491, 4.356, 25.111], [0.204, 0.856, 21.384], [9.087, 9.612, 24.024], [2.719, 7.859, 23.728], [5.34, 4.538, 21.414], [3.204, 6.479, 17.745], [9.379, 6.062, 21.874], [4.966, 8.95, 16.912], [6.834, 1.607, 13.716], [6.537, 9.529, 21.441], [2.902, 0.347, 16.302], [1.705, 10.111, 14.341], [8.046, 9.623, 19.857], [10.37, 6.53, 11.865], [1.357, 9.593, 21.77], [7.383, 9.434, 17.595], [9.944, 6.207, 15.698], [6.984, 8.186, 12.468], [7.86, 5.977, 12.394], [7.131, 7.215, 15.241], [4.483, 5.773, 14.531], [2.484, 2.315, 11.99], [6.628, 7.551, 19.637], [3.387, 4.799, 16.278], [6.024, 3.835, 12.538], [3.046, 6.911, 13.36], [6.232, 7.085, 17.444], [0.491, 9.233, 15.861], [1.406, 2.637, 21.603], [9.129, 8.215, 15.469], [8.031, 2.939, 17.935], [7.079, 3.289, 15.181], [9.529, 4.583, 17.597], [2.706, 8.545, 16.955], [6.534, 5.255, 14.314], [3.168, 2.508, 18.013], [4.028, 7.975, 19.904]]}, "structure_after_r2SCAN": {"cell_angstrom": [10.5, 10.5, 31.0], "elements": "O Si O O O O O O Si Si O O O Si O O O Si O O Si O O O Si Si O Si Si Si Si O O O O O O Si Si O Si O Si O O O O O Si Si O O O Si O O O Si O O Si O Si O O Si Si O O O O O Hf O O O Hf O O O O O O O O O Hf O Hf O O O O O O O Hf O O O O O Hf O Hf O O O Hf O Hf Hf Hf O O O Hf O Hf Hf O O O Hf Hf O Hf O Hf O O Hf O O O Hf O Hf Hf Hf O Hf O O O Tb O O Tb Tb O O O O Tb O O O Tb O Tb O Tb Tb O O Tb O O Tb Tb Tb O O", "tags": "110000110001111101010001101100011000100010010101110001001001010101101000212111222211222212122122111221111212222212121111211221222122111112122111111111111111111111111111111111", "positions_angstrom": [[9.716, 4.133, 12.438], [0.413, 1.564, 9.208], [7.84, 9.416, 5.922], [8.157, 5.403, 7.711], [1.144, 0.239, 6.168], [3.814, 4.537, 5.909], [6.951, 8.872, 10.64], [6.889, 0.913, 9.875], [5.002, 1.686, 6.444], [2.759, 5.348, 6.872], [5.724, 2.92, 5.698], [1.909, 5.232, 13.852], [4.574, 10.113, 10.106], [4.383, 10.091, 11.742], [3.094, 0.475, 12.223], [5.747, 10.788, 12.298], [7.448, 3.324, 9.219], [9.177, 5.482, 11.676], [1.737, 1.59, 8.291], [5.619, 1.187, 16.68], [8.158, 5.497, 6.083], [0.932, 2.723, 5.97], [3.029, 6.828, 6.29], [9.189, 5.03, 10.077], [10.276, 8.195, 11.986], [9.995, 9.21, 8.974], [9.89, 8.746, 10.481], [10.0, 2.856, 13.44], [6.322, 9.556, 6.488], [4.019, 7.942, 6.906], [8.679, 4.283, 8.761], [5.276, 5.537, 10.257], [5.052, 2.873, 10.29], [1.177, 5.092, 6.77], [6.14, 9.698, 8.106], [0.122, 8.522, 5.926], [10.268, 3.682, 14.864], [4.744, 5.787, 8.768], [5.435, 4.437, 6.153], [9.903, 0.354, 9.024], [5.008, 4.227, 11.241], [5.652, 0.36, 5.827], [0.051, 3.935, 6.548], [6.824, -0.085, 14.618], [9.838, 3.474, 7.943], [3.499, 4.369, 11.751], [8.956, 8.503, 7.962], [4.521, 8.555, 12.271], [4.023, 1.743, 16.196], [6.221, 2.26, 9.33], [4.578, 7.365, 8.342], [5.369, 8.294, 6.074], [9.338, 4.465, 5.594], [0.657, 5.124, 14.795], [8.583, 6.984, 5.683], [2.973, 9.179, 6.815], [0.601, 2.379, 10.492], [1.333, 9.26, 6.772], [5.412, 1.902, 7.989], [8.842, 1.781, 13.264], [9.041, 8.372, 6.34], [0.93, 2.044, 13.296], [1.845, 1.586, 6.671], [9.223, 8.711, 13.125], [5.596, 4.886, 7.715], [6.301, 10.201, 16.143], [6.18, 9.915, 9.719], [3.397, 1.702, 6.261], [1.27, 8.662, 12.36], [3.217, 5.222, 8.454], [0.969, 8.95, 8.329], [6.674, 5.241, 5.454], [6.823, 8.263, 24.489], [1.681, 6.601, 20.777], [10.78, 6.524, 24.862], [4.405, 1.097, 19.304], [6.435, 3.264, 16.56], [9.659, 3.058, 21.221], [2.721, 10.021, 24.909], [5.526, 10.012, 24.858], [3.04, 4.765, 23.085], [10.82, 4.776, 22.899], [4.365, 9.964, 21.306], [6.938, 6.58, 21.139], [2.722, 6.515, 24.903], [8.296, 1.266, 23.098], [6.822, 1.264, 24.485], [7.968, 10.017, 24.915], [0.662, 4.802, 20.733], [10.827, 1.268, 22.902], [8.416, 6.586, 17.318], [10.772, 3.028, 24.853], [3.046, 1.266, 23.094], [4.622, 2.784, 15.07], [5.577, 8.258, 22.9], [8.298, 8.27, 23.104], [3.059, 10.017, 19.72], [4.499, 4.854, 19.212], [7.292, 4.581, 19.693], [5.569, 4.762, 22.892], [2.716, 3.02, 24.904], [2.797, 8.4, 14.526], [5.664, 1.092, 20.813], [9.688, 10.053, 21.2], [3.174, 2.974, 19.444], [0.328, 8.282, 22.909], [1.268, 5.104, 16.314], [8.292, 4.772, 23.092], [4.16, 6.515, 23.376], [7.963, 3.017, 24.904], [9.41, 6.52, 23.388], [1.572, 4.769, 24.482], [3.158, 6.508, 19.297], [5.575, 1.259, 22.897], [2.022, 4.705, 19.143], [5.525, 6.508, 24.854], [5.753, 8.22, 20.739], [9.754, 1.338, 19.176], [0.478, 8.303, 20.71], [8.363, 6.509, 19.593], [5.521, 3.016, 24.851], [1.96, 1.226, 19.24], [1.848, 8.484, 18.957], [1.578, 8.27, 24.492], [1.573, 1.269, 24.487], [4.356, 6.527, 21.164], [4.162, 10.016, 23.381], [7.968, 6.513, 24.913], [9.406, 3.021, 23.379], [9.575, 8.177, 19.289], [10.778, 10.028, 24.873], [4.156, 3.016, 23.374], [4.639, 3.025, 21.128], [5.795, 5.083, 16.495], [7.117, 1.749, 19.677], [8.602, 2.99, 19.454], [9.812, 4.818, 19.142], [6.818, 4.765, 24.48], [0.534, 1.246, 20.755], [9.414, 10.021, 23.393], [3.047, 8.268, 23.097], [5.68, 4.931, 20.808], [3.587, 6.735, 17.245], [9.686, 6.473, 21.226], [5.07, 9.167, 16.417], [6.73, 1.905, 13.379], [6.835, 9.916, 20.773], [3.013, 0.573, 15.807], [1.516, 10.163, 14.008], [8.348, 10.037, 19.208], [10.386, 6.573, 11.809], [1.68, 9.986, 21.124], [7.578, 9.685, 17.036], [9.956, 6.208, 14.897], [6.909, 8.808, 12.877], [7.849, 6.177, 12.269], [7.071, 7.533, 14.877], [4.549, 5.991, 14.172], [2.374, 2.518, 11.804], [6.896, 7.857, 19.038], [3.509, 4.966, 15.818], [6.083, 3.923, 12.391], [3.033, 7.013, 12.939], [6.102, 7.278, 17.002], [0.574, 9.234, 15.767], [1.741, 3.022, 20.98], [9.155, 8.163, 15.622], [8.206, 3.201, 17.448], [7.303, 3.494, 14.898], [9.607, 4.838, 16.922], [2.739, 8.766, 16.572], [6.632, 5.472, 14.017], [3.6, 2.858, 17.336], [4.327, 8.349, 19.287]]}, "notes_on_the_results": {"known_limit": "Where our DFT code holds a lanthanide's 4f shell in the core, it uses pslibrary's PAW files with an added f projector. That projector was set by agreement with VASP, so a repeat in VASP isn't wholly independent. "}, "run_times": ["melt and quench of 2 cells with the learned potential PET-MAD, 64 runs (174 atoms): 2,714 to 5,619 s each on 4 vCPUs (AMD EPYC, Intel Xeon).", "r²SCAN relaxation in our DFT code, 128 runs (174 atoms): 144 to 793 s each on 16 vCPUs (AMD EPYC, Intel Xeon).", "HSE06 single point in our DFT code, 4 runs (174 atoms): 538 to 1,112 s each on 16 vCPUs (AMD EPYC, Intel Xeon)."]}